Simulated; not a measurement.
{"material": "amorphous SiO₂/largely crystalline HfO₂ with an oxide layer of 75% Ba and 25% Ti", "family": "dipole layers between amorphous silica and largely crystalline hafnia", "design": {"dopant": "Ba", "codopant": "Ti", "share": 25}, "added_cations_1e14_per_cm2": {"Ba": 5.44, "Ti": 1.81}, "method": "Learned potentials made this structure. NEP89 quenched the two films, and PET-MAD relaxed them, and then, with every mass set to 25 u, melted the middle of the stack at 5000 K, held it at 3200 K for 4.5 ps, cooled it to 1400 K in 9 ps and then to 100 K, and relaxed it. r²SCAN at 500 eV (PAW, Γ point, dipole correction) then relaxed it for up to 12 steps, towards 0.12 eV/Å. Atoms tagged 0 stayed where the potentials put them, and those tagged 2 moved as one body. The undoped stacks' and crystalline oxides' values were calculated beforehand in the DFT code, with the same PAW files. A threshold shift is the vacuum step of a blank, which is the same stack with a layer of HfO₂, less this stack's.", "check_against_measurements": "This method missed its check: for six elements, differences between mean shifts were 0.32 V off, where 0.25 was allowed and predicting no change gives 0.44. That supports a large change's direction, and not its size. The other quantities are unchecked. No measured shift was compared for Ba. Measured with Ti alone, in other stacks: about +0.25 V for 1 nm of its oxide (Maeng et al., Applied Physics Letters 96, 082905, 2010).", "limits": "There is no silicon channel, gate metal or fixed charge, and the layer was put at the interface by hand. The potentials have no explicit long-range electrostatics. PET-MAD's energies favour large dipoles more than r²SCAN's do, so it probably exaggerates differences between layers. The slab's free faces can set its gap. The melt's height is fixed by an assumed volume for each oxide, which the added thickness mostly repeats.", "note": "This is one small glass. Its step scatters from glass to glass by 0.6 to 1.2 V, depending on the layer, so only the mean of many is a prediction. A state's shares are as the DFT code divides it among the atoms, and another division would give other shares.", "zero_of_the_shifts": "The blank only adds HfO₂ to HfO₂, which should shift nothing, yet its vacuum step lies 0.26 ± 0.05 V from that of the stack with no layer, for an unknown cause. So the zero of these shifts is unsure by about that much, and those from the blank were mostly more negative than the measured ones.", "threshold_shift_of_all_cells_V": {"mean": -1.033, "standard_error": 0.081, "cells": 127, "mean_from_the_stack_with_no_layer": -0.768}, "r2SCAN": {"vacuum_step_hafnia_less_silica_eV": -0.808, "slab_gap_eV": 3.725, "highest_filled_state_shares": {"O": 0.94, "Si": 0.04, "Hf": 0.0, "Ti": 0.0, "Ba": 0.01}, "lowest_empty_state_shares": {"O": 0.26, "Si": 0.0, "Hf": 0.03, "Ti": 0.68, "Ba": 0.03}, "threshold_shift_V": -0.869, "largest_force_left_eV_per_angstrom": 0.048, "dopants": {"Ba": {"effective_coordination_number": 5.6, "oxygen_bond_angstrom": 2.712, "share_of_its_oxygens_on_Si": 0.57, "share_of_its_oxygens_on_Hf": 0.39}, "Ti": {"effective_coordination_number": 4.47, "oxygen_bond_angstrom": 1.862, "share_of_its_oxygens_on_Si": 0.12, "share_of_its_oxygens_on_Hf": 0.75}}, "Si_O_Si_bridges": 44, "oxygens_on_one_Si": 8, "O_O_bonds": 0}, "structure_from_the_learned_potentials": {"cell_angstrom": [10.5, 10.5, 29.0], "elements": "O O O O Si O O Si Si Si O O Si O O O O Si Si O O O O O Si Si O Si O O O O O Si Si Si O Si Si Si Si O O O O O O Si O O O O O O O O O O Si Si Si O O Si O O Si O O O Si O O O Hf O O Hf O O O Hf O O Hf O Hf Hf O O O O Hf Hf Hf O O O Hf Hf O O O O O O O Hf Hf Hf Hf O O Hf Hf O O O O Hf O O Hf Hf O Hf O Hf O O O Hf O O O O O O Hf O O O O O Ti O O O Ba O O Ba O Ba O O Ba Ba Ti O O Ba", "tags": "010010111110011101101110100110101000000001110010011010100001000001101110212112121222212221121112211222222211111112221111121121121212121222221211111111111111111111", "positions_angstrom": [[6.782, 2.084, 7.333], [9.017, 8.347, 10.663], [2.41, 1.189, 8.131], [6.141, 0.869, 5.094], [9.93, 5.88, 13.625], [6.708, 7.78, 6.362], [4.972, 7.478, 12.069], [10.435, 0.776, 11.437], [10.394, 4.875, 9.613], [3.781, 7.29, 13.208], [2.94, 4.025, 12.106], [4.824, 8.987, 5.215], [7.979, 6.825, 6.78], [5.045, 2.391, 11.827], [4.542, 6.225, 9.678], [10.057, 6.19, 15.209], [10.348, 5.186, 8.016], [2.433, 0.434, 9.601], [8.399, 7.197, 9.725], [9.706, 1.882, 7.736], [1.421, 1.025, 10.739], [8.373, 8.82, 13.32], [9.112, 5.8, 10.115], [5.014, 4.557, 7.531], [5.276, 0.913, 11.037], [10.426, 5.354, 6.4], [1.465, 5.712, 5.948], [1.776, 5.205, 12.006], [2.123, 9.392, 9.179], [2.702, 5.34, 8.226], [1.194, 5.406, 10.513], [10.083, 3.88, 5.844], [9.909, 1.72, 12.612], [9.359, 0.531, 8.57], [7.016, 2.098, 5.721], [4.957, 0.007, 5.822], [5.346, 5.989, 5.272], [6.513, 0.741, 8.191], [1.21, 9.049, 7.854], [5.143, 7.518, 5.882], [9.977, 2.309, 6.19], [6.879, 6.962, 10.273], [0.083, 9.765, 12.09], [0.644, 4.818, 13.131], [9.336, 6.486, 5.905], [7.905, 10.429, 8.209], [3.839, 0.476, 10.407], [2.366, 6.455, 7.099], [0.948, 1.643, 5.855], [5.721, 0.068, 12.288], [6.219, 1.162, 9.737], [7.331, 5.355, 6.97], [10.339, 7.232, 12.762], [8.602, 1.874, 5.381], [4.094, 3.621, 9.803], [1.222, 7.476, 7.644], [6.362, 3.542, 5.321], [3.753, 7.246, 6.745], [2.174, 0.802, 6.535], [5.517, 6.465, 10.94], [5.979, 4.816, 6.25], [10.334, 9.829, 8.129], [5.356, 10.391, 7.42], [4.13, 4.898, 8.847], [1.809, 9.721, 6.507], [8.478, 5.3, 13.309], [4.367, 3.785, 11.395], [3.577, 0.885, 5.714], [9.381, 0.766, 10.172], [5.529, 4.936, 11.623], [9.508, 8.54, 12.226], [8.545, 7.534, 8.1], [7.709, 5.549, 22.08], [9.468, 1.664, 20.121], [2.457, 6.668, 22.376], [3.899, 3.981, 17.776], [4.293, 1.523, 18.35], [9.459, 1.416, 22.378], [9.589, 0.921, 16.256], [7.707, 8.075, 21.888], [4.246, 6.648, 18.429], [4.207, 4.084, 23.476], [4.199, 2.828, 21.893], [5.957, 8.04, 23.839], [2.457, 1.419, 22.378], [7.602, 1.245, 18.312], [5.959, 6.666, 22.371], [4.206, 9.333, 23.474], [2.46, 5.234, 23.906], [5.784, 5.444, 16.485], [9.483, 6.924, 20.26], [0.704, 8.074, 21.89], [7.69, 8.2, 19.809], [2.479, 0.354, 18.502], [4.228, 2.958, 19.793], [5.96, 5.232, 23.9], [0.705, 2.825, 21.895], [0.602, 4.39, 18.14], [5.947, 0.044, 17.72], [5.958, 1.417, 22.376], [9.458, 2.789, 23.848], [2.455, 8.041, 23.846], [5.957, 10.481, 23.903], [2.458, 10.483, 23.904], [4.207, 0.302, 22.084], [7.707, 2.824, 21.892], [7.859, 4.292, 18.234], [9.458, 5.529, 18.718], [7.648, 2.801, 19.735], [0.71, 3.052, 19.809], [4.21, 8.256, 19.667], [2.534, 5.885, 16.42], [6.087, 9.358, 19.47], [0.707, 9.33, 23.475], [7.708, 9.329, 23.473], [9.458, 10.479, 23.904], [7.779, 6.864, 18.26], [4.017, 9.505, 17.978], [6.004, 6.91, 20.234], [9.624, 0.543, 18.163], [9.496, 4.189, 20.162], [7.708, 0.3, 22.086], [2.398, 5.608, 18.5], [6.111, 5.617, 18.466], [9.457, 8.038, 23.842], [0.697, 8.326, 19.695], [2.394, 6.928, 20.166], [7.709, 4.083, 23.473], [5.873, 4.159, 19.798], [9.456, 5.232, 23.902], [5.943, 1.747, 20.332], [0.708, 4.081, 23.479], [2.462, 1.627, 20.207], [5.956, 2.792, 23.844], [9.286, 9.37, 19.425], [0.708, 0.298, 22.085], [0.71, 5.547, 22.086], [2.456, 2.792, 23.85], [9.459, 6.666, 22.373], [4.199, 8.077, 21.89], [0.787, 1.74, 18.266], [4.206, 5.551, 22.085], [2.482, 4.176, 19.959], [2.457, 9.42, 19.979], [4.044, 2.308, 16.569], [5.432, 1.28, 16.007], [3.727, 3.517, 15.145], [6.91, 9.418, 16.523], [7.742, 0.452, 14.471], [4.446, 6.302, 14.335], [10.078, 3.414, 10.059], [7.227, 7.086, 15.02], [2.622, 1.228, 16.343], [8.209, 3.436, 11.548], [0.838, 9.66, 18.011], [3.252, 8.622, 13.907], [3.485, 0.544, 13.582], [1.217, 8.061, 15.751], [4.091, 5.198, 15.792], [0.659, 6.909, 18.254], [2.562, 6.537, 12.454], [0.551, 3.048, 15.745]]}, "structure_after_r2SCAN": {"cell_angstrom": [10.5, 10.5, 29.0], "elements": "O O O O Si O O Si Si Si O O Si O O O O Si Si O O O O O Si Si O Si O O O O O Si Si Si O Si Si Si Si O O O O O O Si O O O O O O O O O O Si Si Si O O Si O O Si O O O Si O O O Hf O O Hf O O O Hf O O Hf O Hf Hf O O O O Hf Hf Hf O O O Hf Hf O O O O O O O Hf Hf Hf Hf O O Hf Hf O O O O Hf O O Hf Hf O Hf O Hf O O O Hf O O O O O O Hf O O O O O Ti O O O Ba O O Ba O Ba O O Ba Ba Ti O O Ba", "tags": "010010111110011101101110100110101000000001110010011010100001000001101110212112121222212221121112211222222211111112221111121121121212121222221211111111111111111111", "positions_angstrom": [[6.782, 2.084, 7.333], [9.228, 8.226, 10.576], [2.41, 1.189, 8.131], [6.141, 0.869, 5.094], [9.852, 5.759, 13.555], [6.708, 7.78, 6.362], [4.917, 7.558, 11.901], [10.454, 0.753, 11.433], [10.372, 4.836, 9.593], [3.777, 7.27, 13.057], [2.932, 4.096, 12.017], [4.824, 8.987, 5.215], [7.979, 6.825, 6.78], [5.052, 2.417, 11.798], [4.597, 6.249, 9.587], [9.876, 5.938, 15.158], [10.348, 5.186, 8.016], [2.447, 0.423, 9.581], [8.432, 7.145, 9.701], [9.706, 1.882, 7.736], [1.446, 0.978, 10.746], [8.264, 8.766, 13.081], [9.008, 5.674, 10.042], [5.014, 4.557, 7.531], [5.29, 0.954, 10.994], [10.426, 5.354, 6.4], [1.465, 5.712, 5.948], [1.748, 5.243, 11.926], [2.14, 9.382, 9.17], [2.702, 5.34, 8.226], [1.126, 5.47, 10.458], [10.083, 3.88, 5.844], [9.967, 1.738, 12.587], [9.359, 0.531, 8.57], [7.016, 2.098, 5.721], [4.957, 0.007, 5.822], [5.346, 5.989, 5.272], [6.513, 0.741, 8.191], [1.21, 9.049, 7.854], [5.143, 7.518, 5.882], [9.977, 2.309, 6.19], [6.914, 7.055, 10.273], [0.09, 9.744, 12.109], [0.642, 4.803, 13.05], [9.336, 6.486, 5.905], [7.905, 10.429, 8.209], [3.861, 0.503, 10.359], [2.366, 6.455, 7.099], [0.948, 1.643, 5.855], [5.753, 0.057, 12.185], [6.235, 1.235, 9.71], [7.331, 5.355, 6.97], [10.307, 7.212, 12.86], [8.602, 1.874, 5.381], [4.105, 3.621, 9.788], [1.222, 7.476, 7.644], [6.362, 3.542, 5.321], [3.753, 7.246, 6.745], [2.174, 0.802, 6.535], [5.541, 6.506, 10.862], [5.979, 4.816, 6.25], [10.334, 9.829, 8.129], [5.356, 10.391, 7.42], [4.13, 4.898, 8.847], [1.809, 9.721, 6.507], [8.45, 5.215, 13.055], [4.38, 3.817, 11.378], [3.577, 0.885, 5.714], [9.385, 0.738, 10.18], [5.542, 4.978, 11.553], [9.527, 8.488, 12.167], [8.545, 7.534, 8.1], [7.741, 5.336, 21.514], [9.503, 1.468, 19.589], [2.489, 6.455, 21.811], [3.881, 3.791, 17.233], [4.288, 1.346, 17.841], [9.491, 1.203, 21.812], [9.656, 0.668, 15.764], [7.739, 7.862, 21.322], [4.283, 6.453, 17.856], [4.239, 3.871, 22.911], [4.231, 2.615, 21.328], [5.99, 7.828, 23.274], [2.489, 1.206, 21.812], [7.667, 1.119, 17.767], [5.992, 6.454, 21.806], [4.239, 9.12, 22.909], [2.492, 5.021, 23.341], [5.825, 5.141, 15.99], [9.495, 6.701, 19.674], [0.736, 7.861, 21.325], [7.723, 7.986, 19.247], [2.501, 0.152, 17.994], [4.241, 2.779, 19.266], [5.993, 5.019, 23.334], [0.738, 2.612, 21.33], [0.658, 4.193, 17.585], [5.97, -0.079, 17.35], [5.991, 1.204, 21.811], [9.49, 2.576, 23.282], [2.487, 7.828, 23.28], [5.99, 10.268, 23.337], [2.491, 10.27, 23.338], [4.239, 0.089, 21.519], [7.739, 2.612, 21.327], [7.874, 4.101, 17.668], [9.495, 5.344, 18.067], [7.688, 2.636, 19.181], [0.732, 2.872, 19.255], [4.237, 8.045, 19.124], [2.523, 5.686, 15.897], [6.112, 9.164, 19.012], [0.74, 9.117, 22.909], [7.74, 9.116, 22.908], [9.491, 10.266, 23.339], [7.79, 6.686, 17.661], [4.065, 9.333, 17.488], [6.042, 6.695, 19.675], [9.658, 0.34, 17.667], [9.516, 4.003, 19.543], [7.741, 0.087, 21.52], [2.411, 5.415, 17.959], [6.162, 5.406, 17.935], [9.489, 7.825, 23.277], [0.721, 8.123, 19.171], [2.44, 6.728, 19.617], [7.742, 3.87, 22.907], [5.896, 3.95, 19.254], [9.489, 5.019, 23.336], [5.978, 1.52, 19.744], [0.741, 3.868, 22.914], [2.489, 1.429, 19.668], [5.989, 2.579, 23.279], [9.311, 9.166, 18.903], [0.741, 0.085, 21.519], [0.742, 5.334, 21.52], [2.489, 2.579, 23.284], [9.492, 6.453, 21.807], [4.231, 7.864, 21.325], [0.814, 1.541, 17.74], [4.239, 5.338, 21.52], [2.51, 3.984, 19.428], [2.482, 9.214, 19.459], [4.058, 2.124, 16.073], [5.452, 1.107, 15.568], [3.766, 3.305, 14.631], [6.969, 9.303, 16.181], [7.664, 0.444, 14.17], [4.504, 6.179, 14.007], [10.147, 3.36, 10.038], [7.111, 7.051, 14.742], [2.634, 1.026, 15.839], [8.139, 3.35, 11.373], [0.865, 9.464, 17.51], [3.301, 8.557, 13.85], [3.343, 0.416, 13.309], [1.143, 7.914, 15.346], [4.1, 4.96, 15.365], [0.707, 6.727, 17.728], [2.488, 6.613, 12.326], [0.557, 2.778, 15.206]]}, "run_times": ["melt and quench of 2 cells with the learned potential PET-MAD, 64 runs (162 atoms): 2,388 to 5,431 s each on 4 vCPUs (AMD EPYC, Intel Xeon).", "r²SCAN relaxation, 127 runs (162 atoms): 102 to 823 s each on 16 vCPUs (AMD EPYC, Intel Xeon).", "HSE06 single point, 4 runs (162 atoms): 502 to 1,070 s each on 16 vCPUs (AMD EPYC, Intel Xeon)."]}